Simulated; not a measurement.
{"formula": "CaRhIn5", "space_group": "P4/mmm", "property": "electric field gradients and quadrupole couplings", "method": {"name": "r²SCAN", "program": "dft", "known_error": "In our tests on 74 crystals, 83 quadrupole couplings of various elements lay typically 10% from the measured ones, and within 25% four times in five, though small ones can be far off."}, "notes": ["The gradients are for atoms at rest. Vzz is the tensor's principal value of largest size. A coupling is the size of eQVzz/h, for the isotope's tabulated quadrupole moment Q (Stone, IAEA, INDC(NDS)-0833, 2021). A site's number counts its element's sites in the structure's order.", "Spin–orbit coupling is left out, which can move the gradients at and beside In. In our tests it moved some heavy elements' by next to nothing, and Bi's in Bi₂Se₃ by over half."], "caution": "Some of these results are doubtful; see the notes after them.", "structure": {"cell": {"a": 4.648, "c": 7.527}, "sites": [["Ca", "1a", 0, 0, 0], ["Rh", "1b", 0, 0, 0.5], ["In", "1c", 0.5, 0.5, 0], ["In", "4i", 0, 0.5, 0.3025]], "relaxed_in": "r²SCAN", "starting_structure": "a calculated one from the Open Quantum Materials Database"}, "values": {"sites": {"Ca": {"Vzz_1e21_V_per_m2": 0.24, "asymmetry": 0.0, "isotope": "43Ca", "quadrupole_coupling_size_MHz": 0.236, "highest_NQR_line_MHz": 0.051}, "Rh": {"Vzz_1e21_V_per_m2": -0.69, "asymmetry": 0.0}, "In1": {"Vzz_1e21_V_per_m2": 4.86, "asymmetry": 0.0, "Vzz_axis": "along c", "isotope": "115In", "quadrupole_coupling_size_MHz": 90.7, "highest_NQR_line_MHz": 15.1}, "In2": {"Vzz_1e21_V_per_m2": 17.5, "asymmetry": 0.51, "Vzz_axis": "at right angles to c", "isotope": "115In", "quadrupole_coupling_size_MHz": 326, "highest_NQR_line_MHz": 53.2}}}, "ground_state": {"method": "r²SCAN", "program": "dft", "energy_above_hull_meV_per_atom": 10, "magnetic_order": "none"}, "notes_on_the_results": {"notes": ["By Löwdin's projections, In1's p orbital along the axis of Vzz holds 0.66 electrons, and the two across it 0.73 each on average; In2's p orbital along the axis of Vzz holds 0.51 electrons, and the two across it 0.72 each on average. These counts move charge from anions to cations, so they compare only between sites with like neighbours, and to about 0.03 electron. In our tests such counts followed large changes of a gradient, but not always those of about 10%.", "At Ca and Rh, a coarser mesh of k-points may change the gradient by up to a quarter, or by 0.04 × 10²¹ V/m² where it is small."]}, "run_times": {"this_property": ["r²SCAN single point with electric field gradients (7 atoms, 2,366 k-points): 11 s on 16 vCPUs (AMD EPYC).", "r²SCAN single point with electric field gradients (7 atoms, 1,210 k-points): 22 s on 4 vCPUs (AMD EPYC).", "r²SCAN single point (7 atoms, 576 k-points): 22 s on 4 vCPUs (AMD EPYC).", "Together these used 5.9 vCPU-minutes."]}}